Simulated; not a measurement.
{"formula": "TiTa3Se6", "space_group": "P6_322", "property": "electric field gradients and quadrupole couplings", "method": {"name": "r²SCAN", "program": "dft", "known_error": "In our tests on 74 crystals, none a known magnet or with a U, 83 quadrupole couplings lay typically 10% from the measured ones, but small ones can be far off, and in four salts with nearly degenerate d orbitals Fe's Mössbauer splittings were mostly 1.6 to 3 times too large."}, "notes": ["Spin–orbit coupling is left out, which can move the gradients at and beside Ta. In our tests it moved some heavy elements' by next to nothing, and Bi's in Bi₂Se₃ by over half.", "The gradients are those of the magnetic state, whose order, uneven filling of the orbitals or slight distortion can give a site a gradient or an asymmetry that the structure's symmetry forbids.", "The remaining notes are on the crystal's structure and ground state.", "Without a U, r²SCAN can turn an insulating sulfide or selenide with moments into a metal, as r²SCAN did GaV₄S₈ in our tests, though most such metals had no gap in HSE06 either.", "r²SCAN can give a metal moments that are too large, or that the real one lacks, and can choose the wrong order."], "caution": "Some of these results are doubtful; see the notes after them.", "structure": {"cell": {"a": 6.005, "c": 13.156}, "sites": [["Ti", "2c", "1/3", "2/3", 0.25], ["Ta", "2a", 0, 0, 0], ["Ta", "4f", "1/3", "2/3", 0.0001], ["Se", "12i", 0.0034, 0.333, 0.8733]], "relaxed_in": "r²SCAN", "starting_structure": "a guess, made by putting other elements into another crystal's structure, and relaxing or resizing it with learned potentials"}, "values": {"sites": null}, "ground_state": {"method": "r²SCAN", "program": "dft", "energy_above_hull_meV_per_atom": 0, "magnetic_order": "ferromagnetic", "kind_of_order_is_decided_in_this_method": false}, "notes_on_the_results": {"notes": ["The gradients are for atoms at rest. Vzz is the tensor's principal value of largest size, in 10²¹ V/m², and η its asymmetry. C_Q is the size of eQVzz/h, for ⁴⁹Ti, which has spin 7/2 and Q = +247 mb (Stone, IAEA, INDC(NDS)-0833, 2021). A site's number counts its element's sites in the structure's order. None is given as a value, since a gradient at Ti didn't settle.", "The gradient at Ti didn't settle, since its Vzz of about −4.67 changes by 4.64 on a coarser mesh of k-points.", "Vzz at other sites: Ta1 −8.58, Ta2 −9.44, Se +3.99 to +4.18.", "At another element's site that isn't called unsure, a coarser mesh of k-points may change the gradient by up to a quarter, or by 0.04 × 10²¹ V/m² where it is small.", "The remaining notes are on the crystal's structure and ground state.", "The magnetic order is undecided, since the lowest states are too close to rank with confidence."]}, "run_times": {"this_property": ["r²SCAN single point with electric field gradients, 2 runs (20 atoms, spin-polarised): 3.1 min (240 k-points) and 8.1 min (540 k-points) on 16 vCPUs (Intel Xeon)."]}}